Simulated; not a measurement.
{"material": "amorphous SiO₂/largely crystalline HfO₂ with an oxide layer of In", "family": "dipole layers between amorphous silica and largely crystalline hafnia", "design": {"dopant": "In", "codopant": null, "share": 50}, "added_cations_1e14_per_cm2": {"In": 7.26}, "method": "Learned potentials made this structure. NEP89 quenched the two films, and PET-MAD relaxed them, and then, with every mass set to 25 u, melted the middle of the stack at 5000 K, held it at 3200 K for 4.5 ps, cooled it to 1400 K in 9 ps and then to 100 K, and relaxed it. r²SCAN at 500 eV (PAW, Γ point, dipole correction) then relaxed it for up to 12 steps, towards 0.12 eV/Å. Atoms tagged 0 stayed where the potentials put them, and those tagged 2 moved as one body. The undoped stacks' and crystalline oxides' values were calculated beforehand in the DFT code, with the same PAW files. A threshold shift is the vacuum step of a blank, which is the same stack with a layer of HfO₂, less this stack's.", "check_against_measurements": "This method missed its check: for six elements, differences between mean shifts were 0.32 V off, where 0.25 was allowed and predicting no change gives 0.44. That supports a large change's direction, and not its size. The other quantities are unchecked. No measured shift was compared for In.", "limits": "There is no silicon channel, gate metal or fixed charge, and the layer was put at the interface by hand. The potentials have no explicit long-range electrostatics. PET-MAD's energies favour large dipoles more than r²SCAN's do, so it probably exaggerates differences between layers. The slab's free faces can set its gap. The melt's height is fixed by an assumed volume for each oxide, which the added thickness mostly repeats.", "note": "This is one small glass. Its step scatters from glass to glass by 0.6 to 1.2 V, depending on the layer, so only the mean of many is a prediction. A state's shares are as the DFT code divides it among the atoms, and another division would give other shares.", "zero_of_the_shifts": "The blank only adds HfO₂ to HfO₂, which should shift nothing, yet its vacuum step lies 0.26 ± 0.05 V from that of the stack with no layer, for an unknown cause. So the zero of these shifts is unsure by about that much, and those from the blank were mostly more negative than the measured ones. This layer's mean shift is negative from the blank and positive from the stack with no layer, so the calculation doesn't show which way it moves a threshold.", "threshold_shift_of_all_cells_V": {"mean": -0.026, "standard_error": 0.066, "cells": 124, "mean_from_the_stack_with_no_layer": 0.25}, "r2SCAN": {"vacuum_step_hafnia_less_silica_eV": -1.903, "slab_gap_eV": 3.381, "highest_filled_state_shares": {"Si": 0.0, "O": 0.93, "Hf": 0.02, "In": 0.04}, "lowest_empty_state_shares": {"Si": 0.03, "O": 0.57, "Hf": 0.07, "In": 0.33}, "threshold_shift_V": -0.189, "largest_force_left_eV_per_angstrom": 0.175, "dopants": {"In": {"effective_coordination_number": 4.85, "oxygen_bond_angstrom": 2.114, "share_of_its_oxygens_on_Si": 0.21, "share_of_its_oxygens_on_Hf": 0.76}}, "Si_O_Si_bridges": 43, "oxygens_on_one_Si": 10, "O_O_bonds": 0}, "structure_from_the_learned_potentials": {"cell_angstrom": [10.5, 10.5, 29.0], "elements": "Si O Si Si Si O O O O Si O O Si O O O O O Si O O Si O O Si Si O Si O Si O O O O Si O O Si O Si O O O Si Si O Si Si Si O Si O O O Si O O O O O O O O Si O O O O O Si O O O Hf Hf Hf Hf Hf Hf O Hf O Hf O O O O O Hf Hf O O O O Hf O O O Hf O O O O O Hf O O O O Hf Hf Hf Hf O O O O O O O O Hf O Hf O O O Hf O O O O Hf O O O O Hf O Hf O O Hf O In O In In O O In O O O O O In O In O O In In O", "tags": "11110110001110111110001100100110001001000111100100111100011001000011011112122121111121212221122221111212121121221211221111211221112211222222122211111111111111111111", "positions_angstrom": [[9.574, 7.614, 12.289], [0.059, 8.514, 13.155], [7.451, 9.122, 11.83], [2.188, 7.08, 9.627], [8.864, 7.868, 6.552], [10.184, 1.809, 12.446], [1.241, 5.772, 9.927], [5.533, 2.681, 6.889], [7.373, 4.471, 6.249], [2.384, 2.802, 9.105], [1.992, 10.491, 11.859], [9.441, 4.333, 10.513], [5.232, 4.965, 12.033], [10.433, 10.126, 8.78], [4.057, 9.741, 10.507], [8.94, 1.404, 9.98], [9.495, 7.603, 10.622], [3.252, 1.707, 9.889], [8.148, 7.499, 9.644], [9.747, 3.645, 5.601], [7.304, 3.575, 8.694], [9.928, 2.061, 5.981], [7.998, 7.878, 12.731], [2.247, 7.934, 10.987], [4.35, 5.27, 9.009], [6.373, 3.944, 7.4], [3.51, 8.717, 13.114], [0.784, 9.171, 7.768], [3.167, 4.187, 8.89], [4.278, 2.911, 13.819], [2.851, 2.344, 14.28], [6.188, 0.344, 5.871], [8.029, 0.079, 7.716], [1.421, 7.861, 8.454], [0.586, 4.445, 10.565], [2.064, 2.247, 7.642], [4.922, 0.519, 8.223], [6.176, 1.139, 12.237], [10.311, 8.581, 6.631], [8.949, 4.845, 6.382], [3.718, 6.763, 9.089], [1.149, 4.318, 12.077], [9.913, 6.057, 12.759], [8.454, 4.615, 9.232], [4.468, 0.644, 9.799], [1.906, 10.106, 7.085], [2.13, 1.106, 6.508], [8.996, 1.178, 11.596], [5.07, 1.144, 6.723], [5.334, 5.141, 7.741], [2.96, 9.249, 11.662], [6.3, 10.018, 12.497], [5.648, 1.304, 10.716], [7.674, 5.958, 9.676], [7.746, 10.481, 6.11], [3.649, 1.097, 5.925], [9.071, 6.394, 5.877], [5.092, 5.098, 10.428], [6.775, 4.558, 12.272], [9.815, 1.931, 7.61], [0.899, 1.515, 5.51], [8.766, 10.08, 11.723], [9.45, 4.824, 7.939], [9.256, 0.728, 8.549], [8.181, 7.773, 8.037], [7.981, 8.925, 5.671], [4.775, 6.218, 12.949], [7.649, 1.881, 12.267], [8.751, 1.072, 5.393], [0.735, 5.209, 13.348], [7.092, 8.526, 10.349], [1.015, 3.08, 9.856], [1.547, 6.145, 19.836], [6.852, 9.05, 23.178], [3.308, 4.834, 19.492], [8.602, 6.466, 22.079], [5.099, 1.215, 22.076], [2.938, 9.938, 16.182], [5.099, 6.464, 22.08], [0.17, 3.52, 17.748], [4.963, 2.351, 18.265], [5.07, 6.222, 19.869], [8.643, 2.155, 17.932], [4.204, 3.755, 12.437], [1.598, 10.345, 23.547], [8.526, 0.959, 19.901], [10.354, 5.058, 21.6], [8.513, 2.891, 16.178], [10.351, 9.053, 23.179], [1.599, 6.465, 22.083], [10.347, 10.307, 21.594], [5.005, 3.614, 19.792], [8.57, 3.698, 19.217], [3.348, 10.302, 21.592], [10.35, 3.801, 23.18], [6.851, 2.328, 21.788], [1.598, 2.651, 23.604], [5.227, 8.854, 19.689], [6.797, 10.132, 19.41], [7.852, 5.308, 15.106], [8.756, 6.234, 19.885], [8.601, 7.902, 23.606], [4.751, 10.02, 15.616], [5.099, 10.343, 23.549], [5.07, 7.458, 18.188], [10.351, 7.583, 21.788], [0.346, 8.579, 18.572], [4.972, 6.801, 15.851], [8.598, 10.344, 23.553], [6.09, 5.11, 15.993], [8.601, 1.215, 22.078], [3.35, 9.051, 23.177], [10.363, 4.87, 19.463], [1.6, 7.905, 23.607], [8.49, 8.977, 19.51], [6.714, 8.834, 17.659], [6.852, 10.301, 21.593], [3.349, 7.577, 21.791], [3.231, 3.396, 17.954], [6.892, 6.284, 17.789], [8.338, 0.113, 14.932], [3.579, 7.126, 14.277], [10.35, 2.335, 21.786], [1.588, 2.226, 18.381], [10.338, 0.972, 17.961], [6.851, 7.578, 21.789], [8.597, 5.093, 23.55], [8.634, 7.55, 18.073], [1.27, 0.087, 15.135], [10.219, 6.046, 17.656], [5.1, 2.651, 23.603], [3.346, 5.05, 21.597], [10.207, 10.164, 19.512], [6.79, 1.057, 17.804], [6.848, 5.052, 21.595], [3.349, 2.328, 21.789], [5.098, 5.092, 23.553], [3.349, 3.8, 23.18], [8.602, 2.652, 23.606], [1.597, 1.217, 22.075], [3.196, 0.916, 17.712], [5.1, 7.902, 23.603], [6.85, 3.799, 23.178], [1.6, 5.094, 23.559], [6.815, 4.856, 19.466], [10.339, 4.202, 14.305], [9.997, 9.414, 14.935], [1.445, 1.226, 13.321], [4.985, 3.835, 14.965], [5.122, 0.992, 19.854], [8.394, 4.294, 13.32], [1.578, 0.737, 19.898], [9.18, 8.177, 16.34], [3.435, 6.13, 17.94], [2.318, 8.038, 15.776], [5.296, 1.67, 13.463], [9.605, 4.628, 16.216], [1.554, 3.561, 19.876], [1.673, 7.253, 17.727], [1.946, 5.939, 14.049], [3.294, 8.774, 17.965], [6.746, 10.078, 15.935], [3.465, 10.099, 19.531], [6.169, 3.774, 17.515]]}, "structure_after_r2SCAN": {"cell_angstrom": [10.5, 10.5, 29.0], "elements": "Si O Si Si Si O O O O Si O O Si O O O O O Si O O Si O O Si Si O Si O Si O O O O Si O O Si O Si O O O Si Si O Si Si Si O Si O O O Si O O O O O O O O Si O O O O O Si O O O Hf Hf Hf Hf Hf Hf O Hf O Hf O O O O O Hf Hf O O O O Hf O O O Hf O O O O O Hf O O O O Hf Hf Hf Hf O O O O O O O O Hf O Hf O O O Hf O O O O Hf O O O O Hf O Hf O O Hf O In O In In O O In O O O O O In O In O O In In O", "tags": "11110110001110111110001100100110001001000111100100111100011001000011011112122121111121212221122221111212121121221211221111211221112211222222122211111111111111111111", "positions_angstrom": [[9.612, 7.624, 12.169], [-0.002, 8.647, 13.006], [7.37, 9.01, 11.798], [2.161, 7.033, 9.6], [8.864, 7.868, 6.552], [9.89, 1.876, 12.454], [1.224, 5.72, 9.88], [5.533, 2.681, 6.889], [7.373, 4.471, 6.249], [2.384, 2.802, 9.105], [1.802, 10.517, 11.684], [9.425, 4.287, 10.479], [5.232, 4.845, 12.04], [10.433, 10.126, 8.78], [3.87, 9.688, 10.37], [8.858, 1.423, 9.944], [9.462, 7.672, 10.514], [3.251, 1.722, 9.902], [8.097, 7.478, 9.616], [9.747, 3.645, 5.601], [7.304, 3.575, 8.694], [9.928, 2.061, 5.981], [8.025, 7.817, 12.672], [2.13, 7.869, 10.975], [4.35, 5.27, 9.009], [6.373, 3.944, 7.4], [3.402, 8.798, 12.97], [0.784, 9.171, 7.768], [3.167, 4.187, 8.89], [4.151, 2.815, 13.766], [2.727, 2.205, 14.176], [6.188, 0.344, 5.871], [8.029, 0.079, 7.716], [1.421, 7.861, 8.454], [0.554, 4.397, 10.517], [2.064, 2.247, 7.642], [4.922, 0.519, 8.223], [6.018, 0.96, 12.251], [10.311, 8.581, 6.631], [8.949, 4.845, 6.382], [3.718, 6.763, 9.089], [1.166, 4.171, 12.004], [10.128, 6.141, 12.509], [8.451, 4.61, 9.225], [4.384, 0.589, 9.752], [1.906, 10.106, 7.085], [2.13, 1.106, 6.508], [8.818, 1.137, 11.521], [5.07, 1.144, 6.723], [5.334, 5.141, 7.741], [2.775, 9.265, 11.54], [6.211, 9.856, 12.55], [5.572, 1.118, 10.725], [7.651, 5.935, 9.672], [7.746, 10.481, 6.11], [3.649, 1.097, 5.925], [9.071, 6.394, 5.877], [5.096, 5.069, 10.438], [6.718, 4.362, 12.411], [9.815, 1.931, 7.61], [0.899, 1.515, 5.51], [8.61, 10.056, 11.628], [9.45, 4.824, 7.939], [9.256, 0.728, 8.549], [8.181, 7.773, 8.037], [7.981, 8.925, 5.671], [4.738, 6.084, 12.992], [7.46, 1.765, 12.239], [8.751, 1.072, 5.393], [0.688, 5.141, 13.203], [6.977, 8.438, 10.33], [0.982, 3.033, 9.799], [1.182, 6.323, 19.404], [6.465, 9.207, 22.719], [2.958, 4.955, 19.039], [8.215, 6.622, 21.62], [4.713, 1.371, 21.618], [2.655, 10.023, 15.788], [4.713, 6.62, 21.621], [-0.081, 3.784, 17.26], [4.654, 2.505, 17.737], [4.688, 6.37, 19.45], [8.141, 2.321, 17.41], [4.144, 3.654, 12.388], [1.212, 10.502, 23.088], [8.108, 1.15, 19.415], [9.968, 5.214, 21.141], [8.328, 2.952, 15.559], [9.964, 9.209, 22.72], [1.213, 6.621, 21.624], [9.961, 10.463, 21.136], [4.678, 3.79, 19.254], [8.313, 3.821, 18.759], [2.962, 10.458, 21.134], [9.964, 3.957, 22.722], [6.465, 2.484, 21.33], [1.212, 2.807, 23.145], [4.833, 9.036, 19.269], [6.417, 10.271, 18.967], [7.621, 5.384, 14.831], [8.381, 6.368, 19.459], [8.215, 8.058, 23.147], [4.495, 9.929, 15.327], [4.713, 10.499, 23.09], [4.686, 7.586, 17.794], [9.965, 7.74, 21.33], [-0.094, 8.805, 18.057], [4.739, 6.932, 15.628], [8.212, 10.5, 23.094], [5.894, 5.24, 15.666], [8.215, 1.372, 21.619], [2.964, 9.207, 22.718], [10.03, 5.012, 19.025], [1.214, 8.061, 23.148], [8.127, 9.155, 19.129], [6.379, 8.897, 17.311], [6.466, 10.457, 21.134], [2.963, 7.733, 21.332], [2.9, 3.527, 17.496], [6.539, 6.361, 17.428], [8.093, 0.312, 14.691], [3.388, 7.161, 14.082], [9.963, 2.491, 21.327], [1.226, 2.396, 17.875], [9.902, 1.222, 17.504], [6.465, 7.734, 21.331], [8.211, 5.249, 23.091], [8.258, 7.718, 17.709], [0.952, 0.226, 14.886], [9.87, 6.283, 17.29], [4.714, 2.807, 23.144], [2.96, 5.206, 21.138], [9.811, 10.392, 19.036], [6.413, 1.123, 17.309], [6.461, 5.208, 21.136], [2.963, 2.484, 21.33], [4.712, 5.248, 23.094], [2.962, 3.956, 22.721], [8.215, 2.808, 23.147], [1.211, 1.373, 21.616], [2.864, 1.048, 17.25], [4.714, 8.058, 23.144], [6.464, 3.955, 22.719], [1.214, 5.25, 23.101], [6.519, 4.957, 19.057], [10.226, 4.187, 14.112], [9.714, 9.552, 14.672], [1.259, 1.329, 13.09], [4.787, 3.668, 14.992], [4.754, 1.19, 19.371], [8.143, 3.46, 13.528], [1.188, 0.913, 19.421], [8.651, 8.302, 15.9], [3.054, 6.257, 17.522], [2.009, 8.117, 15.417], [5.178, 1.547, 13.468], [9.374, 4.896, 15.826], [1.202, 3.697, 19.415], [1.295, 7.424, 17.359], [1.917, 5.803, 13.962], [2.887, 8.901, 17.602], [6.5, 9.996, 15.49], [3.094, 10.299, 19.082], [6.174, 3.769, 17.166]]}, "run_times": ["melt and quench of 2 cells with the learned potential PET-MAD, 64 runs (164 atoms): 2,241 to 4,167 s each on 4 vCPUs (AMD EPYC, Intel Xeon).", "r²SCAN relaxation, 127 runs (164 atoms): 98 to 1,196 s each on 16 vCPUs (AMD EPYC, Intel Xeon).", "HSE06 single point, 4 runs (164 atoms): 420 to 508 s each on 16 vCPUs (AMD EPYC)."]}